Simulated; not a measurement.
{"formula": "Zr2MnIr", "space_group": "P4/mmm", "property": "relaxed structure and formation energy", "method": {"name": "r²SCAN", "program": "dft", "known_error": "On magnetic metals in our tests, it missed measured formation enthalpies by 0.08 eV per atom and volumes by 2% on average. Its competing phases and elements may have used any of our builds. Put on one zero, their energies agreed within 0.13 meV per atom in nine of ten, but about one magnetic run in fifty ended in another state."}, "notes": ["A learned potential took the relaxation's first steps, and DFT finished it. No distortion of lower symmetry was looked for, except any that an order of spins or orbitals brings, so the crystal may be unstable against one.", "The values with spin–orbit coupling rest on a further run, with no atom moved and the spins started along c. All the others leave it out.", "The hull is built from a list of measured and predicted phases of these elements, in the same method. Most of those were relaxed by a learned potential and then loosely by DFT, which in a few left the potential's cell as it was.", "In our tests the cohesive energies of 22 transition metals missed by 0.4 eV per atom on average, and a compound carries its elements' errors in proportion.", "The states at the Fermi level are averaged over about 0.1 eV.", "The formation energy is relative to ω-Zr (lower in r²SCAN than its usual form), antiferromagnetic δ-Mn (lower in r²SCAN than its usual form) and fcc Ir.", "r²SCAN can give a metal moments that are too large, or that the real one lacks, and can choose the wrong order."], "values": {"formation_energy_eV_per_atom": -0.482, "energy_above_hull_meV_per_atom": 134, "cohesive_energy_eV_per_atom": 5.91, "band_gap_eV": 0.0, "states_at_fermi_level_per_eV_per_atom": 0.84, "unenhanced_sommerfeld_coefficient_mJ_per_K2_per_mol_of_atoms": 1.97, "density_g_per_cm3": 9.98, "volume_Å3_per_atom": 17.87, "magnetic_order": "ferromagnetic", "kind_of_order_is_decided_in_this_method": true, "net_moment_μB_per_formula_unit": 2.16, "formation_energy_with_spin_orbit_eV_per_atom": -0.48, "band_gap_with_spin_orbit_eV": 0.0, "states_at_fermi_level_with_spin_orbit_per_eV_per_atom": 0.86, "dimensions_of_bonding": 3, "is_polar": false, "nearest_neighbours_Å": {"Zr–Ir": 2.85, "Zr–Mn": 2.85}, "neighbours": {"Zr": "4 Mn at 2.85 Å, 4 Ir at 2.85 Å and 6 Zr (2 at 3.23 and 4 at 3.33 Å)", "Mn": "8 Zr at 2.85 Å, 2 Mn at 3.23 Å and 4 Ir at 3.33 Å", "Ir": "8 Zr at 2.85 Å, 2 Ir at 3.23 Å and 4 Mn at 3.33 Å"}, "lowest_mixture_of_other_formulas": [{"formula": "Zr2Ir", "space_group": "Pnma", "share_of_atoms": 0.5, "formation_energy_eV_per_atom": -0.765, "structure_is_from": "Alexandria"}, {"formula": "Zr2Mn3Ir", "space_group": "R-3m", "share_of_atoms": 0.5, "formation_energy_eV_per_atom": -0.467, "structure_is_from": "Alexandria"}], "energy_above_that_mixture_meV_per_atom": 134}, "structure": {"cell": {"a": 4.706, "c": 3.227}, "sites": [["Zr", "2e", 0, 0.5, 0.5], ["Mn", "1a", 0, 0, 0], ["Ir", "1c", 0.5, 0.5, 0]], "relaxed_in": "r²SCAN", "before_relaxation": {"source": "a calculated one from the Alexandria database", "space_group": "P4/mmm", "cell": {"a": 4.561, "c": 3.316}, "sites": [["Zr", "2e", 0, 0.5, 0.5], ["Mn", "1a", 0, 0, 0], ["Ir", "1c", 0.5, 0.5, 0]]}}, "notes_on_the_results": {"notes": ["Another structure of this formula, one built by analogy with a form of Hf₂MnIr, in space group Fm-3m, lies 1 meV per atom below the crystal, which counts as a tie, and has nearly the same volume."]}, "run_times": {"relaxation_and_ground_state": ["The learned potential PET-OMat, first guess at the structure, which DFT may not use (4 atoms): 10 s on 4 vCPUs (AMD EPYC).", "r²SCAN single point, 2 runs (4 atoms, spin-polarised): 15 s (175 k-points) and 44 s (588 k-points, light settings) on 4 vCPUs (Intel Xeon).", "r²SCAN relaxation (4 atoms, 512 k-points, spin-polarised, 7 steps): 32 s on 4 vCPUs (Intel Xeon).", "r²SCAN relaxation, 5 runs (spin-polarised): from 8 s (8 atoms, 252 k-points, 5 steps) to 52 s (16 atoms, 128 k-points, 6 steps) on 16 vCPUs (Intel Xeon), summing to 2.5 min.", "r²SCAN single point, 10 runs (spin-polarised, light settings): from 11 s (4 atoms, 576 k-points) to 47 s (16 atoms, 144 k-points) on 4 vCPUs (Intel Xeon), summing to 4.4 min.", "r²SCAN single point, 4 runs (spin-polarised): from 18 s (8 atoms, 1,372 k-points) to 34 s (16 atoms, 324 k-points) on 16 vCPUs (Intel Xeon), summing to 1.7 min.", "r²SCAN single point with band energies (4 atoms, 2,744 k-points, bands at 282 k-points, spin-polarised): 11 s on 16 vCPUs (Intel Xeon).", "r²SCAN single point with density of states (4 atoms, 2,000 k-points, spin-polarised): 36 s on 4 vCPUs (Intel Xeon).", "r²SCAN+SOC single point with density of states (4 atoms, 2,000 k-points): 18 s on 16 vCPUs (Intel Xeon).", "Together these used 1.7 vCPU-hours."]}}